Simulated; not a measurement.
{"formula": "NbFeNi", "space_group": "Imma", "property": "magnetic moments under pressure", "method": {"name": "r²SCAN, from cells of slightly less and more volume with the shape and atoms relaxed, at 0 K", "program": "dft", "known_error": "In our tests of r²SCAN on three strongly magnetic metals, the net moment's fall with pressure was within 12% of the measured one in two of them, but three times too small in YFe₂, and in 29 crystals whose d ln m/d ln V was 1 or more, another meta-GGA found no magnetic order in half, and typically differed by a factor of two in the rest."}, "notes": ["The remaining notes are on the crystal's structure and ground state.", "r²SCAN puts the magnetic metals Cr, Fe and Co too low in energy beside many of their compounds, so one that has been made can seem unstable, most of all where that element is among its competing phases.", "r²SCAN can give a metal moments that are too large, or that the real one lacks, and can choose the wrong order."], "caution": "The crystal's structure or ground state is in some doubt; see the notes after the results.", "structure": {"cell": {"a": 4.764, "b": 4.837, "c": 6.862}, "sites": [["Nb", "4e", 0, 0.25, 0.6236], ["Fe", "4c", 0.25, 0.25, 0.25], ["Ni", "4a", 0, 0, 0]], "relaxed_in": "r²SCAN", "starting_structure": "a calculated one from the Alexandria database"}, "values": {"log_moment_slope_with_log_volume": 1.56, "hydrostatic_bulk_modulus_GPa": 190}, "ground_state": {"method": "r²SCAN", "program": "dft", "energy_above_hull_meV_per_atom": 64, "magnetic_order": "antiferromagnetic"}, "notes_on_the_results": {"notes": ["With 2% less and more volume (steps of 0.02 in ln V), and the shape and atoms relaxed, in the same magnetic order, the pressure changes by +3.97 and −3.63 GPa, which is a bulk modulus of 190 GPa. Each 1% of volume changes a by 0.32%, b by 0.35% and c by 0.32%.", "The integral of the spin density's size, which is 1.10 μB per atom, changes by −3.18% when squeezed and by +3.04% when stretched, so d ln m/d ln V is 1.56.", "The remaining notes are on the crystal's structure and ground state.", "In its magnetic order, a distortion strains the crystal by up to 0.2%, which is averaged out in the structure that is given."]}, "run_times": {"this_property": ["r²SCAN relaxation in a fixed cell, 7 runs (12 atoms, 576 k-points, spin-polarised): from 34 s (2 steps) to 2.4 min (3 steps) on 16 vCPUs, summing to 9.6 min."]}}